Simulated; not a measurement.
{"formula": "CeEuV2O8", "space_group": "I-4m2", "property": "electric field gradients and quadrupole couplings", "method": {"name": "r²SCAN", "program": "dft", "known_error": "In our tests on 74 crystals, none a known magnet or with a U, 83 quadrupole couplings lay typically 10% from the measured ones, but small ones can be far off, and in four salts with nearly degenerate d orbitals Fe's Mössbauer splittings were mostly 1.6 to 3 times too large."}, "notes": ["The gradients are for atoms at rest. Vzz is the tensor's principal value of largest size. A coupling is the size of eQVzz/h, for the isotope's tabulated quadrupole moment Q (Stone, IAEA, INDC(NDS)-0833, 2021). A site's number counts its element's sites in the structure's order.", "Spin–orbit coupling is left out, which can move the gradients at and beside Ce and Eu. In our tests it moved some heavy elements' by next to nothing, and Bi's in Bi₂Se₃ by over half.", "The gradients are those of the magnetic state, whose order, uneven filling of the orbitals or slight distortion can give a site a gradient or an asymmetry that the structure's symmetry forbids. Where it makes a site's atoms differ, the largest is given. An NQR line leaves out the hyperfine field of that order, which would split it.", "The remaining notes are on the crystal's structure and ground state.", "r²SCAN leaves the 4f electron of trivalent Ce at the Fermi level, which can make an insulator a metal. A partly filled 4f shell has several states in r²SCAN, and a calculation can end in one that is up to 0.1 eV per atom above the lowest. r²SCAN can make the volume of a compound of divalent Eu 5% too small. It also binds trivalent Eu too weakly, by about 0.6 eV for each Eu atom beyond its usual error, in our test against measurement.", "r²SCAN can give a metal moments that are too large, or that the real one lacks, and can choose the wrong order."], "caution": "Some of these results are doubtful; see the notes after them.", "values": {"sites": {"Ce": {"Vzz_1e21_V_per_m2": null}, "Eu": {"Vzz_1e21_V_per_m2": null}, "V1": {"Vzz_1e21_V_per_m2": -5.37, "asymmetry": 0.02, "Vzz_axis": "along c", "isotope": "51V", "quadrupole_coupling_size_MHz": 6.75, "highest_NQR_line_MHz": 1.45}, "V2": {"Vzz_1e21_V_per_m2": -3.63, "asymmetry": 0.04, "Vzz_axis": "along c", "isotope": "51V", "quadrupole_coupling_size_MHz": 4.56, "highest_NQR_line_MHz": 0.977}, "O1": {"Vzz_1e21_V_per_m2": 1.75, "asymmetry": 0.91, "isotope": "17O", "quadrupole_coupling_size_MHz": 1.09, "highest_NQR_line_MHz": 0.291}, "O2": {"Vzz_1e21_V_per_m2": 2.08, "asymmetry": 0.41, "isotope": "17O", "quadrupole_coupling_size_MHz": 1.29, "highest_NQR_line_MHz": 0.375}}}, "structure": {"cell": {"a": 7.315, "c": 6.425}, "sites": [["Ce", "2a", 0, 0, 0], ["Eu", "2c", 0, 0.5, 0.25], ["V", "2b", 0, 0, 0.5], ["V", "2d", 0, 0.5, 0.75], ["O", "8i", 0.1782, 0, 0.6721], ["O", "8i", 0.3178, 0, 0.0831]], "relaxed_in": "r²SCAN", "starting_structure": "a calculated one, made by putting other elements into a structure from the Materials Project or the Crystallography Open Database and relaxing it with the learned potential PET-OMat"}, "ground_state": {"method": "r²SCAN", "program": "dft", "energy_above_hull_meV_per_atom": 0, "magnetic_order": "ferromagnetic", "kind_of_order_is_decided_in_this_method": false}, "notes_on_the_results": {"notes": ["In 10²¹ V/m², Vzz comes out as +1.24 (asymmetry 0.56) at Ce. That isn't given as a value, since the f shell may be partly filled, and this calculation can't be relied on for which of its orbitals are filled.", "In 10²¹ V/m², Vzz comes out as +5.33 (asymmetry 0.10) at Eu. That isn't given as a value, since the f shell isn't half full, and this calculation can't be relied on for which of its orbitals are filled.", "At V2, a coarser mesh of k-points changes the gradient by 5%.", "By Löwdin's projections, V1's d orbitals hold 3.27 electrons, and dxy + dx²−y² − (dxz + dyz)/2 − dz² is −0.03, with z along the axis of Vzz; V2's d orbitals hold 3.27 electrons, and dxy + dx²−y² − (dxz + dyz)/2 − dz² is −0.02, with z along the axis of Vzz. These counts move charge from anions to cations, so they compare only between sites with like neighbours, and to about 0.03 electron. A positive imbalance makes Vzz more positive, but uneven p orbitals, which aren't counted, often outweigh it.", "At O1 and O2, a coarser mesh of k-points may change the gradient by up to a quarter, or by 0.04 × 10²¹ V/m² where it is small.", "Where the asymmetry is near 1, Vzz's sign and axis say little.", "The remaining notes are on the crystal's structure and ground state.", "Its Eu has a moment of about 6 μB, which marks it as trivalent, or nearly so. The real trivalent ion has no moment in its ground state, since its orbital moment, which is left out here, cancels its spin. r²SCAN also puts its one empty majority-spin 4f level at or just above the Fermi level, which closes any real gap or makes it far too narrow.", "The magnetic order is undecided, since the lowest states are too close to rank with confidence.", "The ground state's Fermi level lies less than 0.1 eV above a gap of about 0.5 eV, with 1 electron between them for every 12 atoms, and less than 0.1 eV below a gap of about 0.7 eV, with 1 hole between them for every 12 atoms. r²SCAN puts europium's filled 4f states too high, which often closes a gap, and then makes its magnetic order unreliable. In that functional the crystal's electrons nearly fill whole bands, so the real one may well be a semiconductor."]}, "run_times": {"this_property": ["r²SCAN single point with electric field gradients (24 atoms, 576 k-points, spin-polarised): 6.8 min on 16 vCPUs (AMD EPYC).", "r²SCAN single point with electric field gradients (24 atoms, 256 k-points, spin-polarised): 9.7 min on 32 vCPUs (Intel Xeon).", "r²SCAN single point (24 atoms, 256 k-points, spin-polarised): 16 min on 32 vCPUs (Intel Xeon).", "Together these used 15 vCPU-hours."]}}